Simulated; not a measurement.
{"formula": "InGeTe3", "space_group": "P-31m", "property": "point defect", "of": {"defect": "O on Te's site"}, "method": {"name": "r²SCAN+rVV10 supercell at one k-point, searched from several starting structures in PBEsol, corrected for its size, and set against HSE06's band edges", "program": "VASP 6.6.1, with our DFT code for the band edges and the permittivity, and pydefect 0.10.1 for the correction", "known_error": "This sort of defect wasn't checked systematically, but donors' levels deeper than 0.1 eV were 0.4 eV from measured ones on average, and anion vacancies' 0.6 eV; formation energies were 0.5 eV off for Schottky and Frenkel pairs, nearly all in halides, and a like calculation of neutral oxygen vacancies was 0.8 eV off."}, "notes": ["Charges from +2 to −2 were calculated, in a supercell of 50 atoms whose images lie 10.2 Å apart. There, at one mean-value k-point, away from Γ, VASP relaxed 17 defect structures with PBEsol, and then, with r²SCAN+rVV10, the best at each charge that the defect held. A relaxation stops, often at its first step in the second functional, once it is predicted to gain under 4 meV more in the first or 8 meV in the second, and that gain is counted. One that runs out of steps may have up to 50 meV left. The size correction (after Kumagai and Oba) uses a static permittivity of 10 to 22 by axis.", "O₂ is taken as no richer than at 1000 K and 1 bar, and all else is at 0 K.", "The remaining notes are on the crystal's structure and ground state.", "Without spin–orbit coupling, a narrow gap in r²SCAN+rVV10 of a compound of Sb, Te, Hg or Tl can be too wide as well as too narrow.", "With spin–orbit coupling a gap in r²SCAN+rVV10 is usually too narrow, so it needn't be nearer the real one than the gap without."], "caution": "Some of these results are doubtful; see the notes after them.", "values": {"host_band_gap_eV": 1.05, "stable_charges": [0], "transition_levels": [], "formation_energy_with_fermi_level_at_valence_band_top_eV": {"+2": 1.6, "0": 1.54, "-1": 2.9, "-2": 3.7}, "formation_energy_with_fermi_level_in_mid_gap_eV": 1.54, "growth_for_these_energies": {"favours_the_defect": "most", "chemical_potentials_from_elements_at_0_K_eV": {"O": -2.85, "Te": -0.19}, "in_equilibrium_with": ["elemental Ge", "solid In₂Te₃ from our own calculations", "solid GeO₂ from the Materials Project"]}}, "structure": {"cell": {"a": 7.145, "c": 7.215}, "sites": [["In", "2c", "1/3", "2/3", 0], ["Ge", "2e", 0, 0, 0.1667], ["Te", "6k", 0.3468, 0, 0.2639]], "relaxed_in": "r²SCAN+rVV10", "starting_structure": "a calculated one, made by putting other elements into a structure from the Materials Project or the Crystallography Open Database and relaxing it with the learned potential PET-OMat"}, "ground_state": {"method": "r²SCAN+rVV10", "program": "our DFT code", "energy_above_hull_meV_per_atom": 0, "magnetic_order": "none"}, "notes_on_the_results": {"notes": ["Aligned by the mean electrostatic potential, HSE06's valence-band top lies 0.18 eV below r²SCAN+rVV10's, and its conduction-band bottom 0.14 eV above r²SCAN+rVV10's, whose gap is 0.73 eV with the supercell's settings. These values leave out spin–orbit coupling, which narrows the ground state's gap by 0.24 eV. Unless it is said below, a deep level stays put while those edges move, so its depth changes by that edge's shift.", "The defect is neutral at every Fermi level, with no level in the gap. No positive state was found to be stable in the gap (though the crossing (+2/0) lies only 0.03 eV inside the valence band). No negative state was found to be stable in the gap (though the crossing (0/−2) lies only 0.03 eV inside the conduction band).", "At a charge of 0, it has 1 Ge at 1.83 Å and 2 In at 2.34 Å, where Te had 1 Ge at 2.58 Å and 2 In at 3.01 Å, and lies 1.0 Å off the site.", "At a charge of −2 it or the atoms near it can rearrange, but the best such structure that was found misses being stable by 0.05 eV where it comes nearest: it has 1 Ge at 1.93 Å and 2 In at 2.23 Å, where Te had 1 Ge at 2.58 Å and 2 In at 3.01 Å, and lies 1.0 Å off the site, and one Ge atom has moved 1.1 Å towards the defect's site.", "At a charge of −1, where it isn't stable, the last carriers may be the band's own, which only so small a cell holds near the defect. An electron that might trap itself beside it wasn't sought. Only the nearest neighbours are listed, so longer bonds may be left out."]}, "run_times": {"this_property": ["Our DFT code, r²SCAN single point, 2 runs (10 atoms): 10 s (4×4×4 k-mesh) and 15 s (150 k-points) on 4 vCPUs (AMD EPYC).", "Our DFT code, r²SCAN single point with band energies (10 atoms, 81 k-points, bands at 65 k-points): 20 s on 16 vCPUs (Intel Xeon).", "Our DFT code, r²SCAN single point with band energies, 4 runs (10 atoms): from 11 s (4×4×4 k-mesh, bands at 4 k-points) to 24 s (81 k-points, bands at 54 k-points) on 4 vCPUs (AMD EPYC), summing to 68 s.", "Our DFT code, HSE06 single point with band energies (10 atoms, 4×4×4 k-mesh, bands at 5 k-points): 2.1 min on 16 vCPUs (AMD EPYC).", "Our DFT code, r²SCAN DFPT Γ-point phonons, permittivity and Born charges with their ground state (10 atoms, 81 k-points, further k-points of its own for the field's response): 75 s on 16 vCPUs (AMD EPYC).", "pydefect, finite-size charge corrections, 17 runs: 2 to 3 s each on 4 vCPUs, summing to 35 s.", "Its runs, timed or not, include those on the perfect crystal, and any on an element, but not those behind its hull of competing phases."]}}